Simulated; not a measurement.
{"formula": "MnPdRhS4", "space_group": "Imma", "property": "electric field gradients and quadrupole couplings", "method": {"name": "r²SCAN", "program": "dft", "known_error": "In our tests on 74 crystals, none a known magnet or with a U, 83 quadrupole couplings lay typically 10% from the measured ones, but small ones can be far off, and in four salts with nearly degenerate d orbitals Fe's Mössbauer splittings were mostly 1.6 to 3 times too large."}, "notes": ["The gradients are for atoms at rest. Vzz is the tensor's principal value of largest size. A coupling is the size of eQVzz/h, for the isotope's tabulated quadrupole moment Q (Stone, IAEA, INDC(NDS)-0833, 2021). A site's number counts its element's sites in the structure's order.", "The gradients are those of the magnetic state, whose order, uneven filling of the orbitals or slight distortion can give a site a gradient or an asymmetry that the structure's symmetry forbids. Where it makes a site's atoms differ, the largest is given. An NQR line leaves out the hyperfine field of that order, which would split it.", "The remaining notes are on the crystal's structure and ground state.", "Without a U, r²SCAN can turn an insulating sulfide or selenide with moments into a metal, as r²SCAN did GaV₄S₈ in our tests, though most such metals had no gap in HSE06 either.", "r²SCAN can give a metal moments that are too large, or that the real one lacks, and can choose the wrong order."], "caution": "Some of these results are doubtful; see the notes after them.", "values": {"sites": {"Mn": {"Vzz_1e21_V_per_m2": -1.12, "asymmetry": 0.32, "Vzz_axis": "at 55° to its shortest bond (to S)", "isotope": "55Mn", "quadrupole_coupling_size_MHz": 8.94, "highest_NQR_line_MHz": 2.63}, "Pd": {"Vzz_1e21_V_per_m2": null}, "Rh": {"Vzz_1e21_V_per_m2": -1.94, "asymmetry": 0.58}, "S1": {"Vzz_1e21_V_per_m2": 2.39, "asymmetry": 0.61, "isotope": "33S", "quadrupole_coupling_size_MHz": 4.01, "highest_NQR_line_MHz": 2.13}, "S2": {"Vzz_1e21_V_per_m2": -2.05, "asymmetry": 0.87, "isotope": "33S", "quadrupole_coupling_size_MHz": 3.43, "highest_NQR_line_MHz": 1.92}}}, "structure": {"cell": {"a": 6.969, "b": 7.105, "c": 9.853}, "sites": [["Mn", "4c", 0.25, 0.25, 0.25], ["Pd", "4e", 0, 0.25, 0.6252], ["Rh", "4a", 0, 0, 0], ["S", "8h", 0, 0.0223, 0.2412], ["S", "8i", 0.2252, 0.25, 0.0101]], "relaxed_in": "r²SCAN", "starting_structure": "a calculated one from the Alexandria database"}, "ground_state": {"method": "r²SCAN", "program": "dft", "energy_above_hull_meV_per_atom": 57, "magnetic_order": "ferrimagnetic"}, "notes_on_the_results": {"notes": ["In 10²¹ V/m², Vzz comes out as −1.03 (asymmetry 0.91) at Pd. That isn't given as a value, since it's what is left of large parts that cancel, on which our codes have disagreed.", "By Löwdin's projections, Mn's d orbitals hold 5.41 electrons, and dxy + dx²−y² − (dxz + dyz)/2 − dz² is −0.02, with z along the axis of Vzz. These counts move charge from anions to cations, so they compare only between sites with like neighbours, and to about 0.03 electron. A positive imbalance makes Vzz more positive, but uneven p orbitals, which aren't counted, often outweigh it.", "At Rh, S1 and S2, a coarser mesh of k-points may change the gradient by up to a quarter, or by 0.04 × 10²¹ V/m² where it is small.", "Where the asymmetry is near 1, Vzz's sign and axis say little."]}, "run_times": {"this_property": ["r²SCAN single point with electric field gradients, 2 runs (14 atoms, spin-polarised): 39 s (7×7×7 k-mesh) and 75 s (9×9×9 k-mesh) on 16 vCPUs (AMD EPYC).", "r²SCAN single point (14 atoms, 384 k-points, spin-polarised): 52 s on 16 vCPUs (AMD EPYC).", "Together these used 44 vCPU-minutes."]}}